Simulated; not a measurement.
{"material": "amorphous Sn₇₆Ga₁₆Hf₈ oxide", "family": "amorphous oxide semiconductors", "design": {"base": "Sn", "second": "Hf", "second_percent": 8, "third": "Ga", "third_percent": 16, "fourth": null, "fourth_percent": 0}, "nominal_atomic_percent": {"Ga": 5.48, "Hf": 2.74, "O": 65.75, "Sn": 26.03}, "method": "The learned potential PET-MAD-S 1.6 cooled 6 melts of about 101 atoms (starting temperature 3300 to 3700 K) at 72 to 81 K/ps, with its pressure corrected to DFT's, to 45% of their starting temperature, and then to 300 K in a few ps. r²SCAN+rVV10 then relaxed each glass's atoms and volume at 0 K. Springs kept the hot anions from pairing. So fast a quench leaves more disorder than a real glass has, and the composition may really crystallise or unmix. VASP then calculated the cells in r²SCAN+rVV10 at one k-point, without spin. A cell counts as relaxed if no force is over 0.15 eV/Å. A learned potential proposes how the ions follow a strain or a field, and directions in which it slides are pinned. That can leave one cell's modulus a fifth too high. The moduli are Voigt's averages, an upper bound. Neighbours are counted within 1.32 times the cation's usual distance to its three nearest anions, and their means are over the cations. The mean bond length averages each kind of bond's median. The formation energy is from the elements' crystals and molecules, whose runs had their own cutoff and k-meshes, with no correction. The electrons' responses are plain r²SCAN's. ε∞ is from our DFT code, by perturbation theory on a 3×3×3 mesh, with the cells as VASP had relaxed them. The ions' part of κ is VASP's, with Born charges from a finite field at one k-point. The spectrum is VASP's, of independent electrons on a 3×3×3 mesh, with the empty bands raised by HSE06's shift. Tauc's line is fitted where α is 30,000 to 200,000 per cm, and no gap is given where it ends well below the cells' lowest transitions. The index is at 633 nm, from our DFT code's ε∞, with that spectrum's dispersion.", "check_against_measurements": {"summary": "Against measurements on dense films and bulk glasses of oxides and oxynitrides, this method's mean error, and its root-mean-square error in a change, were: density 1% low and 5% (45 cases); Young's modulus 18% low and 21% (29 cases); index 1% high and 3% (34 cases); dielectric constant κ 3% low and 37% (76 cases); Tauc gap 13% low and 23% (31 cases, and 1 with no value). Over amorphous materials of all sorts, they were 1% high and 2% for 50 bond lengths, and 1% high and 13% for 53 coordination numbers. No formation energy or thermal conductivity was compared. Those cases had ε∞ from VASP's finite field at one k-point, so the index and κ with our DFT code's ε∞ haven't been compared with measurements.", "properties": {"density": {"bar": "met", "least_change_taken_as_resolved": "12%"}, "Young's modulus": {"bar": "missed, with an error in a change of 21% (23% among films), against a bar of 11% and 64% for predicting no change", "least_change_taken_as_resolved": "26%"}, "refractive index": {"bar": "missed, with an error in a change of 4.1% among films, against a bar of 3.5% and 19% for predicting no change", "least_change_taken_as_resolved": "7%"}, "dielectric constant κ": {"bar": "missed, with an error in a change of 37% (45% among films), against a bar of 15% and 90% for predicting no change", "least_change_taken_as_resolved": "57%"}, "mean bond length": {"bar": "missed, with an error in a change of 2.7% among films, against a bar of 2% and 22% for predicting no change", "least_change_taken_as_resolved": "4%"}, "mean coordination number": {"bar": "missed, with an error in a change of 13% (15% among films), against a bar of 10% and 69% for predicting no change", "least_change_taken_as_resolved": "17%"}}}, "density_g_per_cm3": {"mean": 6.643, "standard_error": 0.074, "cells": 6}, "youngs_modulus_gpa": {"mean": 124.408, "standard_error": 4.286, "cells": 6}, "refractive_index": {"mean": 2.125, "standard_error": 0.012, "cells": 4}, "static_dielectric_constant": {"mean": 15.967, "standard_error": 0.51, "cells": 4}, "mean_coordination": {"mean": 5.76, "standard_error": 0.048, "cells": 6}, "mean_bond_length_angstrom": {"mean": 2.048, "standard_error": 0.004, "cells": 6}, "formation_energy_ev_per_atom": {"mean": -1.929, "standard_error": 0.015, "cells": 6}, "reuss_lower_bound_on_youngs_modulus_gpa": 101.577, "neighbours": {"Ga": {"O": {"number": 4.853, "median_distance_angstrom": 1.917}}, "Hf": {"O": {"number": 6.562, "median_distance_angstrom": 2.113}}, "O": {"Ga": {"number": 0.414, "median_distance_angstrom": 1.917}, "Hf": {"number": 0.263, "median_distance_angstrom": 2.113}, "Sn": {"number": 2.326, "median_distance_angstrom": 2.064}}, "Sn": {"O": {"number": 5.873, "median_distance_angstrom": 2.064}}}, "notes_on_the_results": {"remarks": ["HSE06's highest filled and lowest empty levels at Γ, which may be a defect's, lie 2.41, 2.28, 2.83, 2.03 eV apart in the cells. It puts the six levels on each side of the gap 1.13 eV further apart, on average, than r²SCAN does.", "No Tauc gap is given, since the fitted line ends below the cells' lowest transitions.", "The cells' own indices are 2.130, 2.151, 2.091, 2.130, and those cells' mean density is 6.754 g/cm³."]}, "run_times": ["r²SCAN response to a field in our DFT code, 4 runs (97 to 102 atoms): 33 to 37 s each on one H100."]}